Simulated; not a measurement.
{"step": "cyclo[CH2CHCHCHCHCHCHCH]* → cyclo[CHCHCHCHCHCHCHCH]* + H*", "face": "η₂-CuAl(001)", "about": "Part of a network of reactions for the thermal atomic layer deposition of CuAl on itself. The slab was cut from the crystal at rev-vdW-DF2's lattice (a = 12.064, b = 4.085, c = 6.914 Å), and is 11.3 Å thick, with its lowest 70% of atoms held and Al and Cu outermost. That cell is monoclinic, with β = 124.9°. In rev-vdW-DF2 it had the lowest surface energy of 43 endings of 6 low-index faces that aren't polar, each in its smallest cell, at chemical potentials midway between those of the film's equilibria with its two neighbouring solids. In rev-vdW-DF2's tests of this slab with Cl, CO and an adatom, a finer k-mesh than the energies' moved an energy of adsorption by up to 0.02 eV (1.6%), a wider cell (where the site was the same) by 0.01 eV (1.1%), and more held layers by 0.05 eV (3.6%), where the percentages are of those energies' mean size. The film is taken to be this form of the crystal, though it may grow in another, or be amorphous.", "method": "Plane-wave PAW DFT in our DFT code. rev-vdW-DF2 made the structures and vibrations, from starts that learned potentials proposed, and r²SCAN+rVV10, optB88-vdW and RPBE are single points on those structures. optB88-vdW is close kin to rev-vdW-DF2, so their agreement shows little, and RPBE has no dispersion, so it binds large fragments too weakly. A star marks what is adsorbed. Each fragment is alone in its cell on a clean face, where a film that grows is crowded and rough. Energies are electronic, with no zero-point energy unless they say so. The slab is Al60Cu55, with its lowest 80 atoms held, in a cell of 1.23 nm² by 30 Å, with a dipole correction. Its k-mesh is 2×2 shifted for structures and 3×3 shifted for energies, which are extrapolated from a Gaussian smearing of 0.2 eV. Each energy had a search for lower electronic states. rev-vdW-DF2's also tested for a magnet, and the other methods have spin only where it found one. Wavenumbers are with the slab held still, so by the reduced mass the stretch of a bond to one of its atoms is too low, by up to about half where that atom is much the lighter. Reactants and products are each at their lowest found, and apart, from runs that aren't among those timed here. Atoms count as bonded within 1.22 times the sum of their covalent radii plus 0.1 Å, and hollows of different stacking aren't told apart.", "search": "The learned potential PET-MAD began 18 scans and 40 guesses with the bonds half made, and refined the lowest, which it also tried at 24 other places. Another learned potential climbed from 32 copies of the lowest tops. DFT tried 4 of the lowest paths, and a lower one may exist. Moves between sites and conformers are taken to be faster than the step. One calculator jumped between all these structures, which is the likely cause of any warning on its trajectory's energy.", "known_errors": ["Against 15 barriers of small molecules on Ru, Rh, Ir and NiAl, derived from measurements (three are those of functionals that match molecular beams, one of them RPBE), the mean absolute error was 0.41 eV (46% of the mean size) in rev-vdW-DF2, 0.50 (55%) in r²SCAN+rVV10, 0.35 (39%) in optB88-vdW and 0.16 (18%) in RPBE. On average rev-vdW-DF2 put the 7 from the gas 0.56 eV (77%) too low, the 5 splittings on the surface 0.29 eV (31%) too low and the 3 recombinations 0.28 eV (22%) too high. In rev-vdW-DF2, 29 differences between them of over 0.2 eV (0.87 on average) were 58% off, and 86% had the right sign. So rev-vdW-DF2 missed our pass mark (0.2 eV and 25%, with differences under 50% off and 85% right in sign). RPBE met it. Trends between faces are barely tested. No measured case had a halogen, a precursor or a large ligand, or was on Mo or a silicide.", "A random 162 steps were searched again on PET-MAD alone, about three times as hard and from another seed. In rev-vdW-DF2 its top was over 0.1 eV lower (about 14% of a typical barrier) in 24, and that much higher in 11. Only 10 of the lower ones were converged saddles that lead to the products, and those were at most 0.5 eV lower.", "As a test of the program alone, VASP made r²SCAN+rVV10 single points on the same structures for 1099 steps of smaller fragments without spin. Its barriers differed from our DFT code's by a mean 0.004 eV (0.6% of their mean size), and by at most 0.03."], "outcome": "The top is a saddle that was converged on DFT's forces, with a negative curvature along its mode. DFT relaxations from its two sides gave the structures before and after it. Those could stop at 0.05 eV/Å, so either may be a shelf and no true minimum.", "top_above_the_reactants_eV": {"rev-vdW-DF2": 0.9, "r²SCAN+rVV10": 0.94, "optB88-vdW": 0.97, "RPBE": 0.84, "range": "0.13 eV, 14% of their mean size (0.07 eV without RPBE)"}, "reaction_energy_eV": {"rev-vdW-DF2": -0.14, "r²SCAN+rVV10": -0.14, "optB88-vdW": -0.17, "RPBE": -0.15, "range": "0.03 eV, 20% of their mean size (0.03 eV without RPBE)", "signs": "agree"}, "rates": {"about": "By transition-state theory, at kT/h over the highest in free energy of the top and the two sides, with no tunnelling, diffusion or count of equivalent paths. Where two fragments meet, a constant is per site, and is to be multiplied by both coverages. The adsorbate's atoms vibrate harmonically on a rigid slab, with imaginary modes and those under 50 cm⁻¹ raised to that, which understates the entropy of what is loosely bound.", "°C": [200, 300, 400], "forward": {"rev-vdW-DF2_zero_point_change_to_the_top_eV": -0.18, "rev-vdW-DF2_prefactor_over_the_top_at_300_°C_per_s": "2.5e+13", "log10_rate_constant_per_s": {"rev-vdW-DF2": [5.6, 7.0, 8.1], "r²SCAN+rVV10": [5.2, 6.7, 7.8], "optB88-vdW": [4.8, 6.4, 7.5], "RPBE": [6.2, 7.6, 8.5], "range": [1.4, 1.2, 1.0], "range_without_RPBE": [0.8, 0.6, 0.6]}}, "backward": {"rev-vdW-DF2_zero_point_change_to_the_top_eV": -0.06, "rev-vdW-DF2_prefactor_over_the_top_at_300_°C_per_s": "5.0e+12", "log10_rate_constant_per_s": {"rev-vdW-DF2": [2.2, 4.1, 5.4], "r²SCAN+rVV10": [1.8, 3.8, 5.1], "optB88-vdW": [1.2, 3.2, 4.7], "RPBE": [2.8, 4.6, 5.8], "range": [1.6, 1.4, 1.1], "range_without_RPBE": [1.0, 0.9, 0.7]}}}, "in_rev-vdW-DF2": {"apart": {"cyclo[CH2CHCHCHCHCHCHCH]*": "C to 1 Al (×3)", "cyclo[CHCHCHCHCHCHCHCH]*": "C to 1 Al (×4)", "H*": "H to 1 Al"}, "along_the_path": {"before": {"eV_against_the_top_on_the_structures_mesh": -0.89, "parting_C9–H10_Å": 1.1, "bonded": "C to 1 Al (×3); C to 1 Cu"}, "top": {"eV_against_the_top_on_the_structures_mesh": 0.0, "parting_C9–H10_Å": 1.57, "bonded": "C to 1 Al (×3); H to 1 Cu"}, "after": {"eV_against_the_top_on_the_structures_mesh": -0.39, "parting_C9–H10_Å": 2.6, "bonded": "C to 1 Al (×3); H to 1 Al and 1 Cu"}}, "at_the_top": {"bonds_to_the_slab_Å": {"C3–Al(s)": [2.41], "C5–Al(s)": [2.3], "H10–Cu(s)": [1.68], "C16–Al(s)": [2.18]}, "own_bonds_Å": {"C1–C3": 1.39, "C3–C5": 1.46, "C5–C7": 1.41, "C7–C9": 1.42, "C9–C12": 1.45, "C12–C14": 1.36, "C1–C16": 1.44, "C14–C16": 1.46}, "bader_charge_e": -1.26, "bader_charges_e": {"C1": -0.09, "C3": -0.26, "C5": -0.35, "C7": -0.05, "C9": -0.06, "C12": -0.02, "C14": -0.05, "C16": -0.43}, "work_function_eV": {"clean": 4.09, "with_it": 4.02}, "d_band_centre_of_the_bonded_atoms_when_clean_eV": -3.45, "largest_move_of_a_slab_atom_Å": 0.33, "wavenumbers_cm-1": "723i 60 70 78 146 204 235 270 300 328 361 433 539 562 625 695 704 709 733 739 768 802 807 869 878 887 908 934 966 1045 1142 1151 1285 1300 1302 1372 1403 1416 1421 1447 1498 1521 1594 2968 2976 2986 2996 3011 3028 3034 3055", "structure_Å": "C1 0.00 0.00 2.27; H2 0.07 1.10 2.26; C3 1.24 -0.62 2.21; H4 2.08 0.08 2.35; C5 1.69 -2.01 2.28; H6 2.79 -2.07 2.29; C7 1.09 -3.17 2.83; H8 1.79 -4.00 2.91; C9 -0.26 -3.55 3.03; H10 -0.53 -3.77 1.49; H11 -0.32 -4.59 3.38; C12 -1.49 -2.84 3.31; H13 -2.24 -3.49 3.77; C14 -1.95 -1.61 2.98; H15 -3.01 -1.44 3.22; C16 -1.37 -0.45 2.30; H17 -2.04 0.41 2.39; Al(s) 1.35 0.45 0.06; Al(s) 1.57 -3.03 0.22; Cu(s) -0.90 -3.35 -0.09; Al(s) -1.86 -1.03 0.26"}}, "run_times": ["a search for a fragment's poses with the learned potential PET-MAD (132 atoms): 1,421 s on 16 vCPUs (Intel Xeon).", "a search for a step's saddles with the learned potential PET-MAD (132 atoms): 1,688 s on 16 vCPUs (AMD EPYC).", "rev-vdW-DF2 search for a saddle and its ends in our DFT code, with the learned potential PET-MAD choosing the steps, 2 runs (132 atoms): 978 to 2,726 s each on 16 vCPUs (AMD EPYC, Intel Xeon).", "rev-vdW-DF2 relaxation of a slab in our DFT code (115 atoms): 109 s on 16 vCPUs (Intel Xeon).", "rev-vdW-DF2 single point on a slab in our DFT code, with a search for lower electronic states, 3 runs (115 to 132 atoms): 36 to 988 s each on 16 vCPUs (AMD EPYC, Intel Xeon).", "r²SCAN+rVV10 single point on a slab in our DFT code, with a search for lower electronic states, 2 runs (115 to 132 atoms): 228 to 314 s each on 16 vCPUs (AMD EPYC).", "optB88-vdW single point on a slab in our DFT code, with a search for lower electronic states, 2 runs (115 to 132 atoms): 61 to 135 s each on 16 vCPUs (AMD EPYC, Intel Xeon).", "RPBE single point on a slab in our DFT code, with a search for lower electronic states, 2 runs (115 to 132 atoms): 82 to 85 s each on 16 vCPUs (AMD EPYC).", "searches for saddles and their ends with a learned potential, and not DFT (132 atoms): 19 s on one shared H100.", "rev-vdW-DF2 force constants of an adsorbate by finite differences in our DFT code, 3 runs (132 atoms): 775 to 2,955 s each on 16 vCPUs (AMD EPYC, Intel Xeon)."]}